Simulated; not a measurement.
{"formula": "Sc4SnC2Te", "space_group": "P-6m2", "property": "plasma frequency and Fermi velocity", "method": {"name": "r²SCAN", "program": "The DFT code and BoltzTraP2 26.3.1", "known_error": "In our tests on 28 metals, its plasma frequencies missed the measured ones by 13% in the median and were mostly too high, most of all in the magnets Fe and FeSn, at 1.7 and 2.6 times the measured."}, "notes": ["BoltzTraP2 interpolated the bands from 798 irreducible k-points. The sums over the Fermi surface are at 300 K, without spin–orbit coupling. The plasma frequency is Drude's, unscreened. All electrons are taken to have one mean free path λ, which isn't calculated. Correlations that make electrons heavier are left out."], "structure": {"cell": {"a": 3.47, "c": 14.008}, "sites": [["Sc", "2g", 0, 0, 0.344], ["Sc", "2h", "1/3", "2/3", 0.1735], ["Sn", "1a", 0, 0, 0], ["C", "2i", "2/3", "1/3", 0.2604], ["Te", "1d", "1/3", "2/3", 0.5]], "relaxed_in": "r²SCAN", "starting_structure": "a calculated one from the Open Quantum Materials Database"}, "values": {"plasma_frequency_eV": 3.78, "rms_fermi_velocity_1e5_m_per_s": 4.6, "resistivity_times_mean_free_path_1e-16_ohm_m2": 20.8, "lowest_plasma_frequency_eV": 0.62, "highest_plasma_frequency_eV": 4.61, "resistivity_times_mean_free_path_along_best_axis_1e-16_ohm_m2": 14.3, "resistivity_times_mean_free_path_along_worst_axis_1e-16_ohm_m2": 241}, "ground_state": {"method": "r²SCAN", "program": "dft", "energy_above_hull_meV_per_atom": 35, "magnetic_order": "none"}, "notes_on_the_results": {"notes": ["The plasma frequency is 4.61 eV in the ab plane and 0.62 along c, with a root mean square of 3.78. On their own k-mesh, these sums have 0.47 states per eV and atom at the Fermi level.", "The resistivity times λ is 14.3 × 10⁻¹⁶ Ω m² in the ab plane and 241 along c, with a harmonic mean of 20.8."]}, "run_times": {"this_property": ["r²SCAN single point with band energies, 2 runs (8 atoms, 363 k-points): 28 s (bands at 63 k-points) and 37 s (bands at 120 k-points) on 4 vCPUs (AMD EPYC).", "r²SCAN single point with band energies, 5 runs (8 atoms, 363 k-points): from 12 s (bands at 280 k-points) to 19 s (bands at 798 k-points) on 16 vCPUs (AMD EPYC), summing to 72 s.", "BoltzTraP2, band interpolation and Boltzmann transport, 4 runs (8 atoms, 5 bands): from 4 s (63 irreducible k-points) to 10 s (798 irreducible k-points) on 4 vCPUs (AMD EPYC), summing to 25 s.", "Together these used 25 vCPU-minutes."]}}